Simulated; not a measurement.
{"formula": "Ta2VO6", "space_group": "C2/m", "property": "refractive index and optical absorption", "method": {"name": "r²SCAN+U by independent particles, moved to HSE06's gap, without excitons, local fields, phonons or spin–orbit coupling", "program": "dft", "known_error": "We have no test on magnets, and in our tests on 54 other crystals with direct gaps over 1.2 eV, it missed the refractive index measured below the gap by 3% on average."}, "notes": ["In a magnet one shift for all transitions is crude, and those within an ion's own shell, which colour many such crystals, are missing.", "The onsets share the error of HSE06's gap. In our tests on seven magnetic oxides of Ti or V, HSE06's gap was 0.9 to 2.2 eV wider than the measured one.", "The remaining notes are on the crystal's structure and ground state.", "In our tests on oxides, the gap in r²SCAN with a U missed measured ones by 0.5 eV on average, and was about as often too wide as too narrow.", "r²SCAN+U can choose the wrong magnetic order, or give one to a crystal that really has none."], "caution": "The crystal's structure or ground state is in some doubt; see the notes after the results.", "values": {"refractive_index_at_long_wavelengths": 2.09, "electronic_permittivity": 4.35, "refractive_index_at_589_nm": 2.16, "refractive_index_at_589_nm_by_polarisation": {"along b": 2.06, "nearly perpendicular to the ab plane": 2.15, "at 10° from a": 2.28}, "birefringence_at_long_wavelengths": 0.177, "birefringence_at_589_nm": 0.214, "abbe_number": null, "onset_of_direct_absorption_at_1_per_μm_eV": 2.8, "onset_above_band_gap_eV": 0.25, "onset_of_direct_absorption_at_10_per_μm_eV": 3.14, "direct_absorption_at_589_nm_per_μm": 0, "efficiency_of_an_ideal_solar_cell_0.5_μm_thick_by_direct_absorption_percent": 6.8}, "structure": {"cell": {"a": 9.879, "b": 3.739, "c": 6.822, "beta": 116.26}, "sites": [["Ta", "4i", 0.1814, 0, 0.6399], ["V", "2a", 0, 0, 0], ["O", "4i", 0.0158, 0, 0.7009], ["O", "4i", 0.3032, 0, 0.4352], ["O", "4i", 0.3497, 0, 0.9013]], "relaxed_in": "r²SCAN+U (U = 1 eV on V)", "starting_structure": "a calculated one from the Open Quantum Materials Database"}, "ground_state": {"method": "r²SCAN+U", "program": "dft", "energy_above_hull_meV_per_atom": 91, "magnetic_order": "antiferromagnetic"}, "notes_on_the_results": {"notes": ["Every transition is moved up by 0.89 eV, which makes the least direct gap 2.57 eV, as in HSE06. The band gap in HSE06 is 2.55 eV, and without phonons nothing is absorbed between the two.", "The transition across r²SCAN+U's least direct gap is forbidden or nearly so: its Kane energy 2|p|²/m is under 0.01 eV. No transition at that point up to 3.0 eV higher has a mean Kane energy of 1 eV.", "Some polarisation reaches 1 per μm at 2.78 eV, and at 2.90 eV all of them do, a spread of 0.12 eV. The first polarisation lies at 24° from a and the last along b, 90° apart.", "Up to 10 eV, the mean ε₂, smoothed, has peaks of 1.6 at 3.2 eV and 6.6 at 7.6 eV.", "The mean index rises by 0.0923 from 656 to 486 nm, for an Abbe number of 12.6, which doesn't count, since the crystal absorbs at or near those wavelengths.", "Sunlight (AM1.5G) offers 5.6 mA/cm² above the band gap of 2.55 eV, of which a film 500 nm thick on a mirror, with no reflection at its front, absorbs 3.3. With only the radiative loss of a perfect absorber with that gap, a film's efficiency would be 6.8%.", "The remaining notes are on the crystal's structure and ground state.", "The crystal lies 91 meV per atom above another structure of this formula, a measured one (COD 1001151) in space group P4_2/mnm."]}, "run_times": {"this_property": ["HSE06 single point with band energies (18 atoms, 36 k-points, bands at 7 k-points, spin-polarised): 42 s on 16 vCPUs (AMD EPYC).", "r²SCAN+U single point with independent-particle optics, 2 runs (18 atoms, 200 k-points, spin-polarised): 36 s (1 k-point for the optics, 56 empty bands) and 14 min (81 empty bands) on 16 vCPUs (AMD EPYC).", "Together these used 4.1 vCPU-hours."]}}